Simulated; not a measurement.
{"formula": "EuGe3", "space_group": "P6_3/mmc", "property": "magnetic ordering temperature, exchange couplings and magnons", "method": {"name": "r²SCAN+U (U = 5.4 eV on Eu) linear response, with a classical Monte Carlo", "program": "The DFT code and UppASD 6.0.2"}, "notes": ["These values belong to the calculated collinear order, which may well not be the real one, and another order would have others.", "The spins are turned slightly, with all the electrons free to relax, and the energy is mapped on E = −Σ J e·e over pairs of unit vectors, so a positive J favours parallel spins.", "The model leaves out anisotropy, which can hold a collinear order against a small gain.", "The Curie–Weiss temperature is much rougher than an ordering temperature, and can have the wrong sign where couplings compete.", "A coupling's neighbours are the number of such pairs that an atom of its first site has, on average.", "The remaining notes are on the crystal's structure and ground state.", "r²SCAN puts Eu's filled 4f levels too high, which narrows the gap of a compound of divalent Eu or closes it, and its volume can be 5% too small.", "r²SCAN can choose the wrong magnetic order in a metal."], "caution": "Some of these results are doubtful; see the notes after them.", "structure": {"cell": {"a": 6.347, "c": 4.985}, "sites": [["Eu", "2c", "1/3", "2/3", 0.25], ["Ge", "6h", 0.8616, 0.7232, 0.25]], "relaxed_in": "r²SCAN", "starting_structure": "a calculated one from the Materials Project"}, "values": {"neel_temperature_K": null, "mean_field_temperature_K": null, "curie_weiss_temperature_K": -41, "model_keeps_the_order": false, "magnon_bandwidth_meV": null, "mean_spins_with_what_they_induce_μB": {"Eu": 7.03}, "chief_couplings": [{"pair": "Eu–Eu", "distance_Å": 4.43, "neighbours": 6, "spins": "33% opposed", "J_meV": -0.29}, {"pair": "Eu–Eu", "distance_Å": 4.98, "neighbours": 2, "spins": "parallel", "J_meV": -0.61}, {"pair": "Eu–Eu", "distance_Å": 6.35, "neighbours": 6, "spins": "67% opposed", "J_meV": -0.45}, {"pair": "Eu–Eu", "distance_Å": 7.74, "neighbours": 6, "spins": "opposed", "J_meV": -1.18}, {"pair": "Eu–Eu", "distance_Å": 8.07, "neighbours": 12, "spins": "67% opposed", "J_meV": 0.02}, {"pair": "Eu–Eu", "distance_Å": 8.33, "neighbours": 6, "spins": "33% opposed", "J_meV": 0.11}, {"pair": "Eu–Eu", "distance_Å": 9.97, "neighbours": 2, "spins": "parallel", "J_meV": -0.16}]}, "ground_state": {"method": "r²SCAN", "program": "dft", "energy_above_hull_meV_per_atom": 98, "magnetic_order": "antiferromagnetic"}, "notes_on_the_results": {"notes": ["Europium's couplings are weak, so they can be sensitive to the PAW data, to the U, and to the orbitals on which that acts, which here are orthogonalised pseudo-atomic ones.", "In this calculation it is a metal.", "All of one atom's couplings add up to: Eu +6.45 meV. In such a sum each counts as positive where it favours this order. The model fades them out between 12 and 24 Å, and each sum is of the faded ones, though the chief couplings are given whole. Pairs that the crystal's symmetry relates have different couplings in this order, which no Heisenberg model on a rigid lattice would give. One cause may be that the order strains the cell, so that the pairs' lengths differ from those listed by up to 0.02 Å. The couplings are therefore averaged, and then add up to: Eu +6.27 meV. In the model, parallel spins lie 8.4 meV per spin above this order, with the structure held.", "Cooled in UppASD, the model ends in a spiral or canted state, 0.69 meV per spin below this order. That gain is 18.0% of the cooled state's energy. In that state the Eu–Eu pairs at 7.74 Å that are opposed in this order have a mean cosine of −0.84, and the Eu–Eu pairs at 14.46 Å that are opposed in this order have a mean cosine of +0.96. That is for the averaged couplings. With those that were calculated, a small turn lowers this order's energy markedly, so a canted state or another order may lie lower.", "In a classical Monte Carlo (UppASD) the cooled state orders at 22 K, against 30 K in mean field. Since that state isn't the collinear order that was calculated, neither of its temperatures is given as a value. Couplings from small turns may not hold so far from the calculated order, so they suggest only that turning some spins would lower it.", "The response is on a k-mesh of 360 points, with a smearing of 0.1 eV.", "A metal's distant couplings converge slowly. In our test on 142 metals of up to 16 atoms, by the force theorem, a k-mesh 1.5 times as fine, with the couplings faded out by 36 Å, changed the mean-field temperature by a median 1%. It changed those stiffnesses and magnon speeds that we would give as values by a median 3%, and one in ten by over 14%, and it reversed the order's stability against small turns in 9 of the metals.", "The remaining notes are on the crystal's structure and ground state.", "Learned potentials relaxed some other structures of this formula and put them higher, and DFT didn't calculate them, so one may still be lower."]}, "run_times": {"this_property": ["r²SCAN+U single point (16 atoms, 48 k-points, spin-polarised, light settings): 17 s on 4 vCPUs (AMD EPYC).", "r²SCAN+U single point with exchange couplings (16 atoms, 360 k-points, spin-polarised): 21 min on 60 vCPUs (Intel Xeon).", "UppASD, classical Heisenberg Monte Carlo temperature scan with the model's ground state (4 spins and 1,360 couplings per cell, supercells of some thousands of spins): 5.8 min on 2 vCPUs (AMD EPYC).", "Together these used 21 vCPU-hours."]}}